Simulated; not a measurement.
{"material": "amorphous Ba₀.₇Nb₀.₃O₁.₄₅ on GaN", "family": "amorphous insulators on GaN and silicon carbide", "design": {"channel": "GaN", "host": "Ba", "guest": "Nb", "share": 0.3, "nitrogen": 0}, "what": "one periodic stack of amorphous Ba₀.₇Nb₀.₃O₁.₄₅ and GaN(0001), with two interfaces", "formula": "Ba28Ga120Nb12H18N120O67", "method": "Quenched from the melt with the learned potential PET-MAD, and partly relaxed in r²SCAN with the channel's inner planes held. The barriers use this stack's line-up, HSE06 edges for the channel, and dielectric-dependent PBE0 edges for the vibrating glass. The channel is two mirrored halves, whose backs are capped with hydrogen and face each other across a gap.", "check_against_measurements": {"summary": "Barriers for holes were compared with 18 photoemission values from three groups, mostly of simple oxides on GaN. A change of insulator within one group's values was 0.63 eV off, against 1.03 eV for predicting no change, but among the metal oxides alone it was hardly better than predicting no change. Barriers for electrons failed the same check (1.6 eV off, no better than no change), and oxynitrides, the interface's own dipole and the other properties are unchecked.", "properties": {"barrier for holes": {"bar": "missed, with an error in a change of 0.63 eV, where 0.5 was allowed and predicting no change gives 1.03", "least_change_taken_as_resolved": "0.65 eV"}}, "failed": {"barrier for electrons": "an error in a change of 1.63 eV, against a bar of 0.50 and 1.60 for predicting no change"}}, "known_limit": "Against 12 measured cases on GaN and SiC, ten of this method's conduction edges were within about 0.8 eV, as often high as low. MgO's was about 3 eV too low, and that of an oxide of Al and Ti 1.5 eV too high. So a change in the barrier for electrons between insulators was no better than predicting none.", "caveats": ["By our own rule, a cell is partly crystallised if its cations' strongest Bragg peak is over half a perfect crystal's. Glassy ones have 0.15 to 0.4 of it, and some lie between.", "The hybrid's gaps of these glasses can miss those of real films by about 2 eV either way. Silica's is 9.9 eV against a measured 8.9 (Afanas'ev and Stesmans, 2000), and MgO's barriers on GaN are 2.3 eV for holes and 0.1 for electrons, against a measured 1.2 and 2.8 (Supardan and colleagues, 2019)."], "quench_ps": 13.8, "partly_crystallised": false, "strongest_bragg_peak_of_the_cations": 0.342, "barriers_ev": {"electrons": 1.502, "holes": 0.42}, "r2scan_gap_at_one_k_point_ev": 1.961, "largest_force_left_ev_angstrom": 0.221, "structure_from_learned_potential": {"lattice_angstrom": [[9.567, 5.524, 0.0], [-9.567, 5.524, 0.0], [0.0, 0.0, 52.48]], "sites_fractional": [["Ga", 0.0005, 0.5012, 0.5339], ["Ga", 0.1646, 0.828, 0.5365], ["Ga", 0.9983, 0.9978, 0.5348], ["Ga", 0.1645, 0.3309, 0.5366], ["Ga", 0.3297, 0.6701, 0.5362], ["Ga", 0.3365, 0.1717, 0.5331], ["Ga", 0.4953, 0.4948, 0.5372], ["Ga", 0.6657, 0.8354, 0.5345], ["Ga", 0.5006, 0.9988, 0.5268], ["Ga", 0.6654, 0.3342, 0.5389], ["Ga", 0.8327, 0.6657, 0.5275], ["Ga", 0.83, 0.1591, 0.5351], ["N", 0.1656, 0.667, 0.5215], ["N", 0.3311, 0.9983, 0.5228], ["N", 0.1644, 0.1645, 0.5226], ["N", 0.331, 0.5011, 0.5241], ["N", 0.4986, 0.8307, 0.5213], ["N", 0.5053, 0.3372, 0.5223], ["N", 0.6626, 0.6643, 0.5234], ["N", 0.8331, 0.9964, 0.5213], ["N", 0.6673, 0.1689, 0.5227], ["N", 0.831, 0.4972, 0.5223], ["N", 0.0019, 0.8331, 0.5222], ["N", 0.9975, 0.33, 0.5236], ["Ga", 0.1671, 0.667, 0.4851], ["Ga", 0.3308, 0.9996, 0.4846], ["Ga", 0.1659, 0.167, 0.4854], ["Ga", 0.3327, 0.4999, 0.4863], ["Ga", 0.4993, 0.8305, 0.4841], ["Ga", 0.5021, 0.335, 0.4856], ["Ga", 0.6636, 0.6657, 0.485], ["Ga", 0.8335, 0.9997, 0.4849], ["Ga", 0.6693, 0.1699, 0.4849], ["Ga", 0.8329, 0.4973, 0.4847], ["Ga", 0.0023, 0.8353, 0.4846], ["Ga", 0.0005, 0.3327, 0.4858], ["N", 0.0, 0.5, 0.4729], ["N", 0.1667, 0.8333, 0.4729], ["N", 0.0, 0.0, 0.4729], ["N", 0.1667, 0.3333, 0.4729], ["N", 0.3333, 0.6667, 0.4729], ["N", 0.3333, 0.1667, 0.4729], ["N", 0.5, 0.5, 0.4729], ["N", 0.6667, 0.8333, 0.4729], ["N", 0.5, 0.0, 0.4729], ["N", 0.6667, 0.3333, 0.4729], ["N", 0.8333, 0.6667, 0.4729], ["N", 0.8333, 0.1667, 0.4729], ["Ga", 0.0, 0.5, 0.4357], ["Ga", 0.1667, 0.8333, 0.4357], ["Ga", 0.0, 0.0, 0.4357], ["Ga", 0.1667, 0.3333, 0.4357], ["Ga", 0.3333, 0.6667, 0.4357], ["Ga", 0.3333, 0.1667, 0.4357], ["Ga", 0.5, 0.5, 0.4357], ["Ga", 0.6667, 0.8333, 0.4357], ["Ga", 0.5, 0.0, 0.4357], ["Ga", 0.6667, 0.3333, 0.4357], ["Ga", 0.8333, 0.6667, 0.4357], ["Ga", 0.8333, 0.1667, 0.4357], ["N", 0.1667, 0.6667, 0.4235], ["N", 0.3333, 1.0, 0.4235], ["N", 0.1667, 0.1667, 0.4235], ["N", 0.3333, 0.5, 0.4235], ["N", 0.5, 0.8333, 0.4235], ["N", 0.5, 0.3333, 0.4235], ["N", 0.6667, 0.6667, 0.4235], ["N", 0.8333, 1.0, 0.4235], ["N", 0.6667, 0.1667, 0.4235], ["N", 0.8333, 0.5, 0.4235], ["N", 0.0, 0.8333, 0.4235], ["N", 1.0, 0.3333, 0.4235], ["Ga", 0.1667, 0.6667, 0.3862], ["Ga", 0.3333, 1.0, 0.3862], ["Ga", 0.1667, 0.1667, 0.3862], ["Ga", 0.3333, 0.5, 0.3862], ["Ga", 0.5, 0.8333, 0.3862], ["Ga", 0.5, 0.3333, 0.3862], ["Ga", 0.6667, 0.6667, 0.3862], ["Ga", 0.8333, 1.0, 0.3862], ["Ga", 0.6667, 0.1667, 0.3862], ["Ga", 0.8333, 0.5, 0.3862], ["Ga", 0.0, 0.8333, 0.3862], ["Ga", 1.0, 0.3333, 0.3862], ["N", 0.0, 0.5, 0.374], ["N", 0.1667, 0.8333, 0.374], ["N", 0.0, 0.0, 0.374], ["N", 0.1667, 0.3333, 0.374], ["N", 0.3333, 0.6667, 0.374], ["N", 0.3333, 0.1667, 0.374], ["N", 0.5, 0.5, 0.374], ["N", 0.6667, 0.8333, 0.374], ["N", 0.5, 0.0, 0.374], ["N", 0.6667, 0.3333, 0.374], ["N", 0.8333, 0.6667, 0.374], ["N", 0.8333, 0.1667, 0.374], ["Ga", 0.0, 0.5, 0.3367], ["Ga", 0.1667, 0.8333, 0.3367], ["Ga", 0.0, 0.0, 0.3367], ["Ga", 0.1667, 0.3333, 0.3367], ["Ga", 0.3333, 0.6667, 0.3367], ["Ga", 0.3333, 0.1667, 0.3367], ["Ga", 0.5, 0.5, 0.3367], ["Ga", 0.6667, 0.8333, 0.3367], ["Ga", 0.5, 0.0, 0.3367], ["Ga", 0.6667, 0.3333, 0.3367], ["Ga", 0.8333, 0.6667, 0.3367], ["Ga", 0.8333, 0.1667, 0.3367], ["N", 0.1667, 0.6667, 0.3245], ["N", 0.3333, 1.0, 0.3245], ["N", 0.1667, 0.1667, 0.3245], ["N", 0.3333, 0.5, 0.3245], ["N", 0.5, 0.8333, 0.3245], ["N", 0.5, 0.3333, 0.3245], ["N", 0.6667, 0.6667, 0.3245], ["N", 0.8333, 1.0, 0.3245], ["N", 0.6667, 0.1667, 0.3245], ["N", 0.8333, 0.5, 0.3245], ["N", 0.0, 0.8333, 0.3245], ["N", 1.0, 0.3333, 0.3245], ["H", 0.3333, 1.0, 0.305], ["H", 0.1667, 0.1667, 0.305], ["H", 0.3333, 0.5, 0.305], ["H", 0.5, 0.8333, 0.305], ["H", 0.6667, 0.6667, 0.305], ["H", 0.6667, 0.1667, 0.305], ["H", 0.8333, 0.5, 0.305], ["H", 0.0, 0.8333, 0.305], ["H", 1.0, 0.3333, 0.305], ["Ga", 0.0044, 0.5049, 0.9988], ["Ga", 0.1867, 0.8379, 0.0027], ["Ga", 0.0072, 0.0055, 0.9971], ["Ga", 0.1694, 0.3406, 0.9992], ["Ga", 0.3352, 0.6879, 0.0026], ["Ga", 0.3321, 0.171, 0.9991], ["Ga", 0.506, 0.5027, 0.9997], ["Ga", 0.6647, 0.8307, 0.9995], ["Ga", 0.488, 0.9884, 0.0044], ["Ga", 0.6666, 0.3366, 0.9982], ["Ga", 0.8401, 0.6705, 0.0004], ["Ga", 0.8259, 0.1606, 0.9964], ["N", 0.1632, 0.6643, 0.0149], ["N", 0.3356, 0.0115, 0.0146], ["N", 0.1669, 0.1728, 0.0118], ["N", 0.338, 0.5128, 0.01], ["N", 0.5061, 0.8361, 0.0153], ["N", 0.4999, 0.334, 0.012], ["N", 0.6726, 0.6684, 0.0124], ["N", 0.8365, 0.9992, 0.0103], ["N", 0.6603, 0.164, 0.0105], ["N", 0.8351, 0.5002, 0.0116], ["N", 0.0119, 0.8391, 0.01], ["N", 0.9963, 0.3313, 0.0102], ["Ga", 0.1654, 0.6653, 0.051], ["Ga", 0.3335, 0.0023, 0.051], ["Ga", 0.1665, 0.167, 0.0489], ["Ga", 0.3342, 0.5014, 0.0488], ["Ga", 0.5014, 0.8332, 0.0514], ["Ga", 0.5001, 0.3328, 0.0491], ["Ga", 0.6673, 0.6669, 0.0494], ["Ga", 0.8342, 0.0004, 0.0482], ["Ga", 0.6672, 0.1676, 0.0488], ["Ga", 0.8337, 0.4998, 0.0489], ["Ga", 0.0013, 0.8348, 0.0488], ["Ga", 0.9992, 0.3327, 0.0482], ["N", 0.0, 0.5, 0.0617], ["N", 0.1667, 0.8333, 0.0617], ["N", 0.0, 0.0, 0.0617], ["N", 0.1667, 0.3333, 0.0617], ["N", 0.3333, 0.6667, 0.0617], ["N", 0.3333, 0.1667, 0.0617], ["N", 0.5, 0.5, 0.0617], ["N", 0.6667, 0.8333, 0.0617], ["N", 0.5, 0.0, 0.0617], ["N", 0.6667, 0.3333, 0.0617], ["N", 0.8333, 0.6667, 0.0617], ["N", 0.8333, 0.1667, 0.0617], ["Ga", 0.0, 0.5, 0.099], ["Ga", 0.1667, 0.8333, 0.099], ["Ga", 0.0, 0.0, 0.099], ["Ga", 0.1667, 0.3333, 0.099], ["Ga", 0.3333, 0.6667, 0.099], ["Ga", 0.3333, 0.1667, 0.099], ["Ga", 0.5, 0.5, 0.099], ["Ga", 0.6667, 0.8333, 0.099], ["Ga", 0.5, 0.0, 0.099], ["Ga", 0.6667, 0.3333, 0.099], ["Ga", 0.8333, 0.6667, 0.099], ["Ga", 0.8333, 0.1667, 0.099], ["N", 0.1667, 0.6667, 0.1112], ["N", 0.3333, 1.0, 0.1112], ["N", 0.1667, 0.1667, 0.1112], ["N", 0.3333, 0.5, 0.1112], ["N", 0.5, 0.8333, 0.1112], ["N", 0.5, 0.3333, 0.1112], ["N", 0.6667, 0.6667, 0.1112], ["N", 0.8333, 1.0, 0.1112], ["N", 0.6667, 0.1667, 0.1112], ["N", 0.8333, 0.5, 0.1112], ["N", 0.0, 0.8333, 0.1112], ["N", 1.0, 0.3333, 0.1112], ["Ga", 0.1667, 0.6667, 0.1485], ["Ga", 0.3333, 1.0, 0.1485], ["Ga", 0.1667, 0.1667, 0.1485], ["Ga", 0.3333, 0.5, 0.1485], ["Ga", 0.5, 0.8333, 0.1485], ["Ga", 0.5, 0.3333, 0.1485], ["Ga", 0.6667, 0.6667, 0.1485], ["Ga", 0.8333, 1.0, 0.1485], ["Ga", 0.6667, 0.1667, 0.1485], ["Ga", 0.8333, 0.5, 0.1485], ["Ga", 0.0, 0.8333, 0.1485], ["Ga", 1.0, 0.3333, 0.1485], ["N", 0.0, 0.5, 0.1607], ["N", 0.1667, 0.8333, 0.1607], ["N", 0.0, 0.0, 0.1607], ["N", 0.1667, 0.3333, 0.1607], ["N", 0.3333, 0.6667, 0.1607], ["N", 0.3333, 0.1667, 0.1607], ["N", 0.5, 0.5, 0.1607], ["N", 0.6667, 0.8333, 0.1607], ["N", 0.5, 0.0, 0.1607], ["N", 0.6667, 0.3333, 0.1607], ["N", 0.8333, 0.6667, 0.1607], ["N", 0.8333, 0.1667, 0.1607], ["Ga", 0.0, 0.5, 0.198], ["Ga", 0.1667, 0.8333, 0.198], ["Ga", 0.0, 0.0, 0.198], ["Ga", 0.1667, 0.3333, 0.198], ["Ga", 0.3333, 0.6667, 0.198], ["Ga", 0.3333, 0.1667, 0.198], ["Ga", 0.5, 0.5, 0.198], ["Ga", 0.6667, 0.8333, 0.198], ["Ga", 0.5, 0.0, 0.198], ["Ga", 0.6667, 0.3333, 0.198], ["Ga", 0.8333, 0.6667, 0.198], ["Ga", 0.8333, 0.1667, 0.198], ["N", 0.1667, 0.6667, 0.2102], ["N", 0.3333, 1.0, 0.2102], ["N", 0.1667, 0.1667, 0.2102], ["N", 0.3333, 0.5, 0.2102], ["N", 0.5, 0.8333, 0.2102], ["N", 0.5, 0.3333, 0.2102], ["N", 0.6667, 0.6667, 0.2102], ["N", 0.8333, 1.0, 0.2102], ["N", 0.6667, 0.1667, 0.2102], ["N", 0.8333, 0.5, 0.2102], ["N", 0.0, 0.8333, 0.2102], ["N", 1.0, 0.3333, 0.2102], ["H", 0.3333, 1.0, 0.2296], ["H", 0.1667, 0.1667, 0.2296], ["H", 0.3333, 0.5, 0.2296], ["H", 0.5, 0.8333, 0.2296], ["H", 0.6667, 0.6667, 0.2296], ["H", 0.6667, 0.1667, 0.2296], ["H", 0.8333, 0.5, 0.2296], ["H", 0.0, 0.8333, 0.2296], ["H", 1.0, 0.3333, 0.2296], ["Nb", 0.1246, 0.7664, 0.6492], ["O", 0.3011, 0.2371, 0.9165], ["O", 0.2386, 0.9274, 0.6683], ["Ba", 0.6811, 0.6998, 0.6745], ["O", 0.9578, 0.7919, 0.8527], ["O", 0.9674, 0.9633, 0.5693], ["O", 0.2661, 0.1533, 0.6135], ["O", 0.0501, 0.548, 0.9654], ["O", 0.4785, 0.4792, 0.5721], ["O", 0.7149, 0.4719, 0.8273], ["Nb", 0.9425, 0.9531, 0.8524], ["Ba", 0.0137, 0.0286, 0.6514], ["O", 0.0415, 0.1994, 0.9214], ["O", 0.3603, 0.1942, 0.5672], ["Ba", 0.3331, 0.11, 0.8764], ["O", 0.5345, 0.9003, 0.9174], ["Ba", 0.197, 0.373, 0.8776], ["Ba", 0.4065, 0.0302, 0.5932], ["O", 0.6905, 0.3413, 0.5725], ["O", 0.8985, 0.9252, 0.6969], ["O", 0.816, 0.1182, 0.5687], ["O", 0.1624, 0.823, 0.5709], ["Ba", 0.1211, 0.9891, 0.7159], ["O", 0.6406, 0.6402, 0.9245], ["Nb", 0.8279, 0.9645, 0.5893], ["Ba", 0.8306, 0.4643, 0.6777], ["O", 0.6783, 0.36, 0.7619], ["O", 0.4553, 0.4479, 0.751], ["O", 0.6722, 0.5012, 0.7112], ["Ba", 0.4143, 0.6164, 0.9432], ["O", 0.89, 0.2624, 0.6592], ["O", 0.3128, 0.9393, 0.9106], ["Ba", 0.8642, 0.7149, 0.8019], ["O", 0.417, 0.277, 0.8036], ["O", 0.218, 0.2304, 0.6786], ["Ba", 0.8111, 0.0586, 0.7171], ["O", 0.1188, 0.6256, 0.6692], ["O", 0.2096, 0.6547, 0.9055], ["Ba", 0.4976, 0.1035, 0.7815], ["O", 0.6507, 0.1094, 0.8135], ["Ba", 0.4951, 0.0852, 0.9448], ["O", 0.059, 0.6403, 0.801], ["Nb", 0.6401, 0.4862, 0.7459], ["O", 0.7785, 0.497, 0.9175], ["Nb", 0.5292, 0.4291, 0.8244], ["Nb", 0.3841, 0.8122, 0.8948], ["Ba", 0.6611, 0.6293, 0.8792], ["O", 0.6157, 0.1718, 0.6791], ["O", 0.5778, 0.8904, 0.7321], ["Nb", 0.1753, 0.1936, 0.9434], ["O", 0.2031, 0.3481, 0.9637], ["O", 0.236, 0.5683, 0.763], ["Ba", 0.9191, 0.3576, 0.9355], ["O", 0.5248, 0.488, 0.9651], ["O", 0.7925, 0.9108, 0.8734], ["Ba", 0.1963, 0.4425, 0.6517], ["O", 0.6254, 0.1279, 0.6246], ["O", 0.1171, 0.181, 0.7425], ["O", 0.9961, 0.617, 0.6162], ["O", 0.8951, 0.0955, 0.6157], ["Ba", 0.1141, 0.6648, 0.8526], ["Ba", 0.7874, 0.9462, 0.9339], ["Ba", 0.7412, 0.5612, 0.6057], ["O", 0.1948, 0.5412, 0.6084], ["Nb", 0.2099, 0.709, 0.7777], ["O", 0.4509, 0.3909, 0.857], ["O", 0.257, 0.8132, 0.6202], ["O", 0.1137, 0.1129, 0.8596], ["O", 0.5526, 0.599, 0.8132], ["Ba", 0.2838, 0.4038, 0.7131], ["O", 0.8459, 0.6751, 0.9642], ["Ba", 0.4304, 0.246, 0.655], ["O", 0.17, 0.3072, 0.5719], ["Ba", 0.1044, 0.7631, 0.9394], ["O", 0.6642, 0.9423, 0.6669], ["O", 0.4073, 0.606, 0.6812], ["Ba", 0.5289, 0.7215, 0.7656], ["O", 0.444, 0.6892, 0.8794], ["Nb", 0.145, 0.6614, 0.5926], ["O", 0.7926, 0.1467, 0.9623], ["O", 0.9563, 0.7624, 0.6538], ["Ba", 0.8564, 0.3437, 0.8164], ["Ba", 0.415, 0.8278, 0.6933], ["O", 0.1964, 0.8259, 0.7546], ["O", 0.3832, 0.4249, 0.6192], ["Ba", 0.5771, 0.8859, 0.8357], ["Nb", 0.7026, 0.1185, 0.6554], ["O", 0.3303, 0.8407, 0.9777], ["O", 0.0261, 0.0206, 0.9611], ["O", 0.3799, 0.8179, 0.7944], ["O", 0.8767, 0.9458, 0.8198], ["Nb", 0.6969, 0.5335, 0.9454], ["O", 0.6541, 0.8411, 0.5689], ["O", 0.6668, 0.4733, 0.6491], ["O", 0.6784, 0.3574, 0.9627], ["O", 0.3783, 0.8919, 0.8625], ["Ba", 0.4729, 0.6777, 0.6025], ["Ba", 0.2208, 0.3104, 0.7796], ["O", 0.0479, 0.421, 0.8488], ["O", 0.7588, 0.8112, 0.612], ["O", 0.7403, 0.6645, 0.7596], ["O", 0.3297, 0.7149, 0.5695], ["Nb", 0.3146, 0.304, 0.5908], ["Ba", 0.8789, 0.3128, 0.5996], ["O", 0.308, 0.1398, 0.9647], ["O", 0.0171, 0.5255, 0.5682], ["O", 0.6069, 0.8035, 0.9671]]}, "structure_after_r2scan": {"lattice_angstrom": [[9.567, 5.524, 0.0], [-9.567, 5.524, 0.0], [0.0, 0.0, 52.48]], "sites_fractional": [["Ga", 0.0023, 0.5001, 0.5344], ["Ga", 0.163, 0.8266, 0.5368], ["Ga", 0.9996, 0.9988, 0.5348], ["Ga", 0.1649, 0.3318, 0.5365], ["Ga", 0.3304, 0.6736, 0.5371], ["Ga", 0.3355, 0.1723, 0.5335], ["Ga", 0.4951, 0.4954, 0.5372], ["Ga", 0.6685, 0.8332, 0.5352], ["Ga", 0.5003, 0.9974, 0.5281], ["Ga", 0.665, 0.3365, 0.5384], ["Ga", 0.8333, 0.6656, 0.528], ["Ga", 0.8272, 0.158, 0.5351], ["N", 0.1656, 0.667, 0.5218], ["N", 0.3305, 0.9977, 0.5234], ["N", 0.1647, 0.1659, 0.5224], ["N", 0.331, 0.5032, 0.5243], ["N", 0.5019, 0.8314, 0.5219], ["N", 0.5038, 0.3375, 0.5221], ["N", 0.6629, 0.6623, 0.5229], ["N", 0.8336, 0.9972, 0.5216], ["N", 0.6656, 0.1692, 0.5228], ["N", 0.834, 0.4982, 0.5224], ["N", 0.0017, 0.8337, 0.5222], ["N", 0.9962, 0.3281, 0.5237], ["Ga", 0.1671, 0.6669, 0.4854], ["Ga", 0.3311, 0.9996, 0.4851], ["Ga", 0.166, 0.1673, 0.4855], ["Ga", 0.3327, 0.5005, 0.4866], ["Ga", 0.4997, 0.8307, 0.4847], ["Ga", 0.5018, 0.3352, 0.4857], ["Ga", 0.6637, 0.6654, 0.4851], ["Ga", 0.8335, 0.9999, 0.4852], ["Ga", 0.6686, 0.1694, 0.4852], ["Ga", 0.8332, 0.4976, 0.485], ["Ga", 0.0021, 0.8353, 0.4848], ["Ga", 0.0002, 0.3324, 0.486], ["N", 0.0, 0.5, 0.4729], ["N", 0.1667, 0.8333, 0.4729], ["N", 0.0, 0.0, 0.4729], ["N", 0.1667, 0.3333, 0.4729], ["N", 0.3333, 0.6667, 0.4729], ["N", 0.3333, 0.1667, 0.4729], ["N", 0.5, 0.5, 0.4729], ["N", 0.6667, 0.8333, 0.4729], ["N", 0.5, 0.0, 0.4729], ["N", 0.6667, 0.3333, 0.4729], ["N", 0.8333, 0.6667, 0.4729], ["N", 0.8333, 0.1667, 0.4729], ["Ga", 0.0, 0.5, 0.4357], ["Ga", 0.1667, 0.8333, 0.4357], ["Ga", 0.0, 0.0, 0.4357], ["Ga", 0.1667, 0.3333, 0.4357], ["Ga", 0.3333, 0.6667, 0.4357], ["Ga", 0.3333, 0.1667, 0.4357], ["Ga", 0.5, 0.5, 0.4357], ["Ga", 0.6667, 0.8333, 0.4357], ["Ga", 0.5, 0.0, 0.4357], ["Ga", 0.6667, 0.3333, 0.4357], ["Ga", 0.8333, 0.6667, 0.4357], ["Ga", 0.8333, 0.1667, 0.4357], ["N", 0.1667, 0.6667, 0.4235], ["N", 0.3333, 1.0, 0.4235], ["N", 0.1667, 0.1667, 0.4235], ["N", 0.3333, 0.5, 0.4235], ["N", 0.5, 0.8333, 0.4235], ["N", 0.5, 0.3333, 0.4235], ["N", 0.6667, 0.6667, 0.4235], ["N", 0.8333, 1.0, 0.4235], ["N", 0.6667, 0.1667, 0.4235], ["N", 0.8333, 0.5, 0.4235], ["N", 0.0, 0.8333, 0.4235], ["N", 1.0, 0.3333, 0.4235], ["Ga", 0.1667, 0.6667, 0.3862], ["Ga", 0.3333, 1.0, 0.3862], ["Ga", 0.1667, 0.1667, 0.3862], ["Ga", 0.3333, 0.5, 0.3862], ["Ga", 0.5, 0.8333, 0.3862], ["Ga", 0.5, 0.3333, 0.3862], ["Ga", 0.6667, 0.6667, 0.3862], ["Ga", 0.8333, 1.0, 0.3862], ["Ga", 0.6667, 0.1667, 0.3862], ["Ga", 0.8333, 0.5, 0.3862], ["Ga", 0.0, 0.8333, 0.3862], ["Ga", 1.0, 0.3333, 0.3862], ["N", 0.0, 0.5, 0.374], ["N", 0.1667, 0.8333, 0.374], ["N", 0.0, 0.0, 0.374], ["N", 0.1667, 0.3333, 0.374], ["N", 0.3333, 0.6667, 0.374], ["N", 0.3333, 0.1667, 0.374], ["N", 0.5, 0.5, 0.374], ["N", 0.6667, 0.8333, 0.374], ["N", 0.5, 0.0, 0.374], ["N", 0.6667, 0.3333, 0.374], ["N", 0.8333, 0.6667, 0.374], ["N", 0.8333, 0.1667, 0.374], ["Ga", 0.0, 0.5, 0.3367], ["Ga", 0.1667, 0.8333, 0.3367], ["Ga", 0.0, 0.0, 0.3367], ["Ga", 0.1667, 0.3333, 0.3367], ["Ga", 0.3333, 0.6667, 0.3367], ["Ga", 0.3333, 0.1667, 0.3367], ["Ga", 0.5, 0.5, 0.3367], ["Ga", 0.6667, 0.8333, 0.3367], ["Ga", 0.5, 0.0, 0.3367], ["Ga", 0.6667, 0.3333, 0.3367], ["Ga", 0.8333, 0.6667, 0.3367], ["Ga", 0.8333, 0.1667, 0.3367], ["N", 0.1667, 0.6667, 0.3245], ["N", 0.3333, 1.0, 0.3245], ["N", 0.1667, 0.1667, 0.3245], ["N", 0.3333, 0.5, 0.3245], ["N", 0.5, 0.8333, 0.3245], ["N", 0.5, 0.3333, 0.3245], ["N", 0.6667, 0.6667, 0.3245], ["N", 0.8333, 1.0, 0.3245], ["N", 0.6667, 0.1667, 0.3245], ["N", 0.8333, 0.5, 0.3245], ["N", 0.0, 0.8333, 0.3245], ["N", 1.0, 0.3333, 0.3245], ["H", 0.3333, 1.0, 0.305], ["H", 0.1667, 0.1667, 0.305], ["H", 0.3333, 0.5, 0.305], ["H", 0.5, 0.8333, 0.305], ["H", 0.6667, 0.6667, 0.305], ["H", 0.6667, 0.1667, 0.305], ["H", 0.8333, 0.5, 0.305], ["H", 0.0, 0.8333, 0.305], ["H", 1.0, 0.3333, 0.305], ["Ga", 0.0036, 0.5026, 0.9988], ["Ga", 0.186, 0.8373, 0.0026], ["Ga", 0.0053, 0.003, 0.9972], ["Ga", 0.1687, 0.3377, 0.9989], ["Ga", 0.3347, 0.6862, 0.0023], ["Ga", 0.3308, 0.1686, 0.9993], ["Ga", 0.505, 0.5004, 0.9996], ["Ga", 0.6625, 0.8285, 0.9994], ["Ga", 0.4871, 0.9871, 0.0037], ["Ga", 0.6655, 0.3339, 0.9988], ["Ga", 0.8387, 0.6673, 1.0], ["Ga", 0.8249, 0.1584, 0.9964], ["N", 0.1632, 0.6637, 0.0147], ["N", 0.3352, 0.0097, 0.0147], ["N", 0.1655, 0.1704, 0.0118], ["N", 0.3371, 0.5105, 0.0099], ["N", 0.5046, 0.835, 0.0152], ["N", 0.4987, 0.3322, 0.0122], ["N", 0.6719, 0.6662, 0.0123], ["N", 0.8351, 0.9969, 0.0104], ["N", 0.66, 0.162, 0.0107], ["N", 0.8347, 0.4987, 0.0118], ["N", 0.0102, 0.8366, 0.0099], ["N", 0.9963, 0.3294, 0.0102], ["Ga", 0.1654, 0.6653, 0.0508], ["Ga", 0.3337, 0.0022, 0.0509], ["Ga", 0.1662, 0.1668, 0.0489], ["Ga", 0.3339, 0.5012, 0.0486], ["Ga", 0.5012, 0.8334, 0.0512], ["Ga", 0.4999, 0.3326, 0.0491], ["Ga", 0.6673, 0.6667, 0.0492], ["Ga", 0.8339, 0.0001, 0.0481], ["Ga", 0.6667, 0.1669, 0.0487], ["Ga", 0.8336, 0.4997, 0.0489], ["Ga", 0.0011, 0.8343, 0.0486], ["Ga", 0.9991, 0.3323, 0.0481], ["N", 0.0, 0.5, 0.0617], ["N", 0.1667, 0.8333, 0.0617], ["N", 0.0, 0.0, 0.0617], ["N", 0.1667, 0.3333, 0.0617], ["N", 0.3333, 0.6667, 0.0617], ["N", 0.3333, 0.1667, 0.0617], ["N", 0.5, 0.5, 0.0617], ["N", 0.6667, 0.8333, 0.0617], ["N", 0.5, 0.0, 0.0617], ["N", 0.6667, 0.3333, 0.0617], ["N", 0.8333, 0.6667, 0.0617], ["N", 0.8333, 0.1667, 0.0617], ["Ga", 0.0, 0.5, 0.099], ["Ga", 0.1667, 0.8333, 0.099], ["Ga", 0.0, 0.0, 0.099], ["Ga", 0.1667, 0.3333, 0.099], ["Ga", 0.3333, 0.6667, 0.099], ["Ga", 0.3333, 0.1667, 0.099], ["Ga", 0.5, 0.5, 0.099], ["Ga", 0.6667, 0.8333, 0.099], ["Ga", 0.5, 0.0, 0.099], ["Ga", 0.6667, 0.3333, 0.099], ["Ga", 0.8333, 0.6667, 0.099], ["Ga", 0.8333, 0.1667, 0.099], ["N", 0.1667, 0.6667, 0.1112], ["N", 0.3333, 1.0, 0.1112], ["N", 0.1667, 0.1667, 0.1112], ["N", 0.3333, 0.5, 0.1112], ["N", 0.5, 0.8333, 0.1112], ["N", 0.5, 0.3333, 0.1112], ["N", 0.6667, 0.6667, 0.1112], ["N", 0.8333, 1.0, 0.1112], ["N", 0.6667, 0.1667, 0.1112], ["N", 0.8333, 0.5, 0.1112], ["N", 0.0, 0.8333, 0.1112], ["N", 1.0, 0.3333, 0.1112], ["Ga", 0.1667, 0.6667, 0.1485], ["Ga", 0.3333, 1.0, 0.1485], ["Ga", 0.1667, 0.1667, 0.1485], ["Ga", 0.3333, 0.5, 0.1485], ["Ga", 0.5, 0.8333, 0.1485], ["Ga", 0.5, 0.3333, 0.1485], ["Ga", 0.6667, 0.6667, 0.1485], ["Ga", 0.8333, 1.0, 0.1485], ["Ga", 0.6667, 0.1667, 0.1485], ["Ga", 0.8333, 0.5, 0.1485], ["Ga", 0.0, 0.8333, 0.1485], ["Ga", 1.0, 0.3333, 0.1485], ["N", 0.0, 0.5, 0.1607], ["N", 0.1667, 0.8333, 0.1607], ["N", 0.0, 0.0, 0.1607], ["N", 0.1667, 0.3333, 0.1607], ["N", 0.3333, 0.6667, 0.1607], ["N", 0.3333, 0.1667, 0.1607], ["N", 0.5, 0.5, 0.1607], ["N", 0.6667, 0.8333, 0.1607], ["N", 0.5, 0.0, 0.1607], ["N", 0.6667, 0.3333, 0.1607], ["N", 0.8333, 0.6667, 0.1607], ["N", 0.8333, 0.1667, 0.1607], ["Ga", 0.0, 0.5, 0.198], ["Ga", 0.1667, 0.8333, 0.198], ["Ga", 0.0, 0.0, 0.198], ["Ga", 0.1667, 0.3333, 0.198], ["Ga", 0.3333, 0.6667, 0.198], ["Ga", 0.3333, 0.1667, 0.198], ["Ga", 0.5, 0.5, 0.198], ["Ga", 0.6667, 0.8333, 0.198], ["Ga", 0.5, 0.0, 0.198], ["Ga", 0.6667, 0.3333, 0.198], ["Ga", 0.8333, 0.6667, 0.198], ["Ga", 0.8333, 0.1667, 0.198], ["N", 0.1667, 0.6667, 0.2102], ["N", 0.3333, 1.0, 0.2102], ["N", 0.1667, 0.1667, 0.2102], ["N", 0.3333, 0.5, 0.2102], ["N", 0.5, 0.8333, 0.2102], ["N", 0.5, 0.3333, 0.2102], ["N", 0.6667, 0.6667, 0.2102], ["N", 0.8333, 1.0, 0.2102], ["N", 0.6667, 0.1667, 0.2102], ["N", 0.8333, 0.5, 0.2102], ["N", 0.0, 0.8333, 0.2102], ["N", 1.0, 0.3333, 0.2102], ["H", 0.3333, 1.0, 0.2296], ["H", 0.1667, 0.1667, 0.2296], ["H", 0.3333, 0.5, 0.2296], ["H", 0.5, 0.8333, 0.2296], ["H", 0.6667, 0.6667, 0.2296], ["H", 0.6667, 0.1667, 0.2296], ["H", 0.8333, 0.5, 0.2296], ["H", 0.0, 0.8333, 0.2296], ["H", 1.0, 0.3333, 0.2296], ["Nb", 0.1441, 0.7962, 0.6546], ["O", 0.2895, 0.2144, 0.9162], ["O", 0.2623, 0.9365, 0.6763], ["Ba", 0.6588, 0.7098, 0.676], ["O", 0.9701, 0.7664, 0.8493], ["O", 0.9771, 0.9742, 0.5694], ["O", 0.2874, 0.1774, 0.6146], ["O", 0.0476, 0.54, 0.9654], ["O", 0.4803, 0.4859, 0.5724], ["O", 0.7015, 0.4283, 0.8244], ["Nb", 0.9323, 0.9131, 0.8503], ["Ba", 0.981, 0.0388, 0.6519], ["O", 0.0361, 0.1916, 0.9217], ["O", 0.3539, 0.1988, 0.5673], ["Ba", 0.316, 0.0793, 0.8737], ["O", 0.528, 0.8874, 0.9168], ["Ba", 0.1852, 0.3415, 0.877], ["Ba", 0.3921, 0.0334, 0.5943], ["O", 0.6885, 0.3551, 0.5721], ["O", 0.8734, 0.9249, 0.6983], ["O", 0.7888, 0.1081, 0.5689], ["O", 0.1414, 0.8154, 0.5712], ["Ba", 0.1084, 0.9995, 0.7124], ["O", 0.6402, 0.6361, 0.9248], ["Nb", 0.8433, 0.9876, 0.589], ["Ba", 0.8246, 0.4871, 0.671], ["O", 0.6379, 0.2966, 0.75], ["O", 0.4249, 0.4032, 0.7466], ["O", 0.649, 0.4897, 0.7059], ["Ba", 0.4084, 0.6085, 0.9424], ["O", 0.8632, 0.2511, 0.6585], ["O", 0.3053, 0.9256, 0.9099], ["Ba", 0.8453, 0.6712, 0.8001], ["O", 0.4033, 0.2437, 0.8018], ["O", 0.187, 0.2247, 0.6799], ["Ba", 0.8017, 0.0599, 0.7229], ["O", 0.1174, 0.6351, 0.6708], ["O", 0.2078, 0.6424, 0.9088], ["Ba", 0.4981, 0.0465, 0.7746], ["O", 0.6495, 0.0695, 0.8106], ["Ba", 0.4867, 0.085, 0.9427], ["O", 0.0403, 0.5992, 0.7954], ["Nb", 0.6079, 0.4386, 0.7397], ["O", 0.7451, 0.4661, 0.9167], ["Nb", 0.5167, 0.3899, 0.8231], ["Nb", 0.3752, 0.7949, 0.895], ["Ba", 0.6435, 0.5903, 0.8801], ["O", 0.6005, 0.2188, 0.674], ["O", 0.5638, 0.8927, 0.7432], ["Nb", 0.1688, 0.183, 0.9434], ["O", 0.2007, 0.3402, 0.9635], ["O", 0.2335, 0.5364, 0.7604], ["Ba", 0.9153, 0.3501, 0.9353], ["O", 0.5192, 0.4795, 0.9651], ["O", 0.787, 0.8661, 0.8728], ["Ba", 0.1818, 0.4502, 0.6518], ["O", 0.6108, 0.0891, 0.6247], ["O", 0.0719, 0.1628, 0.743], ["O", 0.964, 0.5902, 0.6145], ["O", 0.9467, 0.1385, 0.6105], ["Ba", 0.1381, 0.6507, 0.8446], ["Ba", 0.7787, 0.9336, 0.9333], ["Ba", 0.7401, 0.5982, 0.6015], ["O", 0.21, 0.5802, 0.6116], ["Nb", 0.2029, 0.6732, 0.7752], ["O", 0.4422, 0.353, 0.856], ["O", 0.2266, 0.8282, 0.6215], ["O", 0.0943, 0.0822, 0.8575], ["O", 0.5398, 0.5615, 0.8128], ["Ba", 0.2402, 0.3961, 0.7151], ["O", 0.8427, 0.6646, 0.9638], ["Ba", 0.4239, 0.2958, 0.6565], ["O", 0.1703, 0.3155, 0.5716], ["Ba", 0.1072, 0.7575, 0.9395], ["O", 0.6287, 0.9596, 0.6774], ["O", 0.3881, 0.6007, 0.6854], ["Ba", 0.5229, 0.682, 0.7672], ["O", 0.428, 0.6657, 0.8801], ["Nb", 0.124, 0.6608, 0.5939], ["O", 0.7907, 0.1408, 0.9623], ["O", 0.9776, 0.7926, 0.6571], ["Ba", 0.8469, 0.304, 0.8166], ["Ba", 0.386, 0.8131, 0.704], ["O", 0.2209, 0.8042, 0.7517], ["O", 0.366, 0.4428, 0.6187], ["Ba", 0.5735, 0.8563, 0.8359], ["Nb", 0.6711, 0.1197, 0.6583], ["O", 0.3295, 0.8416, 0.9773], ["O", 0.021, 0.0124, 0.9612], ["O", 0.3497, 0.7615, 0.7981], ["O", 0.8536, 0.8994, 0.8186], ["Nb", 0.6885, 0.5233, 0.9457], ["O", 0.6755, 0.8234, 0.5693], ["O", 0.6612, 0.5203, 0.6448], ["O", 0.6749, 0.3512, 0.9636], ["O", 0.3746, 0.8746, 0.8623], ["Ba", 0.4762, 0.7005, 0.6026], ["Ba", 0.2063, 0.2772, 0.7794], ["O", 0.05, 0.4002, 0.8471], ["O", 0.7708, 0.8585, 0.6163], ["O", 0.7116, 0.6019, 0.7586], ["O", 0.335, 0.738, 0.5692], ["Nb", 0.3167, 0.3189, 0.5908], ["Ba", 0.8534, 0.3108, 0.6007], ["O", 0.3039, 0.134, 0.9651], ["O", 0.0251, 0.5158, 0.5687], ["O", 0.6013, 0.7965, 0.9673]]}, "definitions": "The barrier for holes is the channel's valence edge less the insulator's, and that for electrons is the insulator's conduction edge less the channel's. By our own rule, the glass's valence edge passes over one filled level for every 20 anions, which in oxides usually puts it 0.2 to 0.7 eV under the highest, and with nitrogen can put it further. Its conduction edge passes over up to as many empty levels that are spread over fewer than ten atoms.", "run_times": ["r²SCAN and HSE06 on the channel's crystal (4 atoms): 11 s on 16 vCPUs (Intel Xeon).", "melt, quench and vibrations of the glass with PET-MAD, 6 runs (98 atoms): 2,192 to 2,291 s each on 4 vCPUs (AMD EPYC).", "r²SCAN relaxation of the glass in the DFT code, 6 runs (98 atoms): 448 to 1,599 s each on 16 vCPUs (AMD EPYC, Intel Xeon).", "levels of the glass in the DFT code, once with HSE06 and twice with dielectric-dependent PBE0, 6 runs (98 atoms): 342 to 1,246 s each on 16 vCPUs (AMD EPYC, Intel Xeon).", "melt and quench of the insulator on the channel with PET-MAD, 10 runs (275 atoms): 850 to 1,820 s each on 16 vCPUs (AMD EPYC, Intel Xeon).", "r²SCAN relaxation of the stack in the DFT code, 10 runs (365 atoms): 582 to 1,491 s each on 16 vCPUs (Intel Xeon)."]}